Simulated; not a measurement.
{"formula": "Ba3(SeO3)2Br2", "space_group": "C2/c", "property": "refractive index and optical absorption", "method": {"name": "r²SCAN by independent particles, moved to HSE06's gap, without excitons, local fields, phonons or spin–orbit coupling", "program": "dft", "known_error": "In our tests on 54 crystals with direct gaps over 1.2 eV, it missed the refractive index measured below the gap by 3% on average, while Abbe numbers were about a quarter too high, and absorption near the edge was often only half the measured."}, "notes": ["Local fields, which are strong in a molecule or a molecular ion, would lower the index most along its bonds, and can halve the birefringence.", "Coordinates of k are in the reciprocal axes of the conventional cell.", "The remaining notes are on the crystal's structure and ground state.", "The gap in r²SCAN is typically 20 to 30% too narrow, by our tests."], "values": {"refractive_index_at_long_wavelengths": 1.79, "electronic_permittivity": 3.22, "refractive_index_at_589_nm": 1.82, "refractive_index_at_589_nm_by_polarisation": {"at 18° from c": 1.76, "along b": 1.85, "at 20° from a": 1.86}, "birefringence_at_long_wavelengths": 0.097, "birefringence_at_589_nm": 0.104, "abbe_number": 40, "onset_of_direct_absorption_at_1_per_μm_eV": 5.65, "onset_above_band_gap_eV": 0.09, "onset_of_direct_absorption_at_10_per_μm_eV": 6.08, "direct_absorption_at_589_nm_per_μm": 0, "efficiency_of_an_ideal_solar_cell_0.5_μm_thick_by_direct_absorption_percent": 0.0}, "structure": {"cell": {"a": 13.892, "b": 5.88, "c": 14.194, "beta": 92.6}, "sites": [["Ba", "4e", 0, 0.0296, 0.25], ["Ba", "8f", 0.2062, 0.4994, 0.8576], ["Se", "8f", 0.1026, 0.5003, 0.1233], ["Br", "8f", 0.1463, 0.0039, 0.9469], ["O", "8f", 0.0149, 0.4702, 0.3571], ["O", "8f", 0.1382, 0.2707, 0.6917], ["O", "8f", 0.1517, 0.2826, 0.1917]], "relaxed_in": "r²SCAN", "starting_structure": "a guess, made by putting other elements into another crystal's structure, and relaxing or resizing it with learned potentials"}, "ground_state": {"method": "r²SCAN", "program": "dft", "energy_above_hull_meV_per_atom": 0, "magnetic_order": "none"}, "notes_on_the_results": {"notes": ["Every transition is moved up by 0.92 eV, which makes the least direct gap 5.58 eV, as in HSE06. That is also its band gap, to within 0.02 eV.", "The transition across r²SCAN's least direct gap, at a point near k = (1, 0.28, 0), is weak: its Kane energy 2|p|²/m is 0.22 eV, as a mean over polarisations. The first transition at that point whose mean Kane energy is 1 eV or more lies 0.91 eV higher.", "Some polarisation reaches 1 per μm at 5.59 eV, and at 5.95 eV all of them do, a spread of 0.36 eV. The first polarisation lies along b and the last at 29° from a, 90° apart.", "Up to 13 eV, the mean ε₂, smoothed by 0.1 eV, has peaks of 3.8 at 7.2 eV, 4.2 at 8.7 eV and 4.3 at 11.1 eV.", "The onsets share the error of HSE06's gap. In our tests on crystals other than halides to which it gave 4 to 6 eV, HSE06 missed 14 measured band gaps by 0.4 eV on average, nearly always too narrow, and 28 edges of absorption by as much, either way."]}, "run_times": {"this_property": ["HSE06 single point with band energies (26 atoms, 12 k-points, bands at 5 k-points): 70 s on 16 vCPUs (Intel Xeon).", "r²SCAN single point with independent-particle optics (26 atoms, 30 k-points, 250 bands, k·p interpolation between the k-points): 3.7 min on 4 vCPUs (Intel Xeon).", "r²SCAN single point with independent-particle optics (26 atoms, 30 k-points, 1 k-point for the optics, 93 empty bands): 86 s on 4 vCPUs (Intel Xeon).", "Together these used 39 vCPU-minutes."]}}